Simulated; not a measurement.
{"formula": "In2CrBr8", "space_group": "C2/m", "property": "relaxed structure and formation energy", "method": {"name": "r²SCAN+U+rVV10 (U = 1 eV on Cr)", "program": "dft", "known_error": "On oxides and halides with a U in our tests, it missed measured formation enthalpies by 0.03 eV per atom and volumes by 2% on average. Its competing phases and elements may have used any of our builds. Put on one zero, their energies agreed within 0.13 meV per atom in nine of ten, but about one magnetic run in fifty ended in another state."}, "notes": ["A learned potential took the relaxation's first steps, and DFT finished it. No distortion of lower symmetry was looked for, except any that an order of spins or orbitals brings, so the crystal may be unstable against one.", "The hull is built from a list of measured and predicted phases of these elements, in the same method. Most of those were relaxed by a learned potential and then loosely by DFT, which in a few left the potential's cell as it was.", "The energies of the metals with a U, and of O₂, F₂ and Cl₂, each have a shift that is fitted to measured formation enthalpies.", "A label such as Br1 counts that element's sites, in the structure's order.", "The formation energy is relative to fcc In, Cr's fitted energy and solid Br₂.", "Our list of phases has no other structure of this formula, so none was compared.", "Its gap is called direct or indirect in the zone of the magnetic cell, which is twice as large as the crystal's primitive cell and folds its bands.", "In our tests on five chlorides and bromides, the gap in r²SCAN with a U was up to 1.5 eV too narrow.", "r²SCAN+U+rVV10 can choose the wrong magnetic order, or give one to a crystal that really has none."], "caution": "Some of these results are doubtful; see the notes after them.", "values": {"formation_energy_eV_per_atom": -0.916, "energy_above_hull_meV_per_atom": 79, "band_gap_eV": 1.48, "gap_is_direct": false, "least_direct_gap_eV": 1.53, "density_g_per_cm3": 4.28, "volume_Å3_per_atom": 32.44, "magnetic_order": "antiferromagnetic", "kind_of_order_is_decided_in_this_method": true, "net_moment_μB_per_formula_unit": 0.0, "dimensions_of_bonding": 1, "is_polar": false, "nearest_neighbours_Å": {"In–Br": 2.47, "Cr–Br": 2.58}, "neighbours": {"In": "4 Br (1 at 2.47, 1 at 2.50 and 2 at 2.58 Å) [InBr₄ tetrahedron, angles 91 to 115°]", "Cr": "6 Br (4 at 2.58 and 2 at 2.94 Å) [CrBr₆ octahedron, uneven bonds]", "Br1": "1 In at 2.50 Å and 1 Cr at 2.94 Å (In–Br–Cr 119°)", "Br2": "1 In at 2.47 Å", "Br3": "1 Cr at 2.58 Å and 1 In at 2.58 Å (Cr–Br–In 87°)"}, "shortest_distances_of_other_pairs_Å": {"In–Cr": 3.56}, "lowest_mixture_of_other_formulas": [{"formula": "InBr3", "space_group": "C2/m", "share_of_atoms": 0.727, "formation_energy_eV_per_atom": -1.007, "structure_is_from": "the Materials Project"}, {"formula": "CrBr2", "space_group": "C2/m", "share_of_atoms": 0.273, "formation_energy_eV_per_atom": -0.964, "structure_is_from": "the Materials Project"}], "energy_above_that_mixture_meV_per_atom": 79}, "structure": {"cell": {"a": 14.051, "b": 7.804, "c": 6.51, "beta": 89.28}, "sites": [["In", "4i", 0.1779, 0, 0.6055], ["Cr", "2a", 0, 0, 0], ["Br", "4i", 0.1814, 0, 0.2213], ["Br", "4i", 0.3437, 0, 0.7262], ["Br", "8j", 0.0715, 0.2349, 0.7664]], "relaxed_in": "r²SCAN+U+rVV10 (U = 1 eV on Cr)", "before_relaxation": {"source": "a calculated one from the Alexandria database", "space_group": "C2/m", "cell": {"a": 12.832, "b": 10.272, "c": 6.9, "beta": 92.89}, "sites": [["In", "4i", 0.2106, 0, 0.6631], ["Cr", "2a", 0, 0, 0], ["Br", "4i", 0.1883, 0, 0.297], ["Br", "4i", 0.3952, 0, 0.7889], ["Br", "8j", 0.094, 0.1779, 0.8184]]}}, "notes_on_the_results": {"notes": ["The lowest orders that were compared lie within 1 meV per magnetic atom of each other, so in this method the crystal would order only below about 10 K, if at all, unless other pairs of spins couple more strongly.", "The crystal's relaxation moved far from the starting structure.", "Through its 4 Br, In shares an edge with 1 Cr, and a corner with 1 Cr. Through its 6 Br, Cr shares edges with 2 In, and corners with 2 In.", "The strongest bonds, judged by their lengths, form chains, and the shortest contact between those is Br–Br at 3.82 Å.", "Occupations of the d shells' natural orbitals, out of 1 for each spin, with U = 1 eV on Cr: Cr, majority 0.99 × 3, 0.98, 0.31 and minority 0.17, 0.08, 0.04, 0.03 × 2.", "The electrons with a U may settle in several states, and this is the lowest that a search found in this cell."]}, "run_times": {"relaxation_and_ground_state": ["The learned potential PET-OMat, first guess at the structure, which DFT may not use (11 atoms): 8 s on 4 vCPUs (Intel Xeon).", "r²SCAN+U+rVV10 single point, 9 runs (spin-polarised): from 16 s (11 atoms, 16 k-points, light settings) to 32 s (22 atoms, 9 k-points, light settings) on 4 vCPUs (Intel Xeon), summing to 3.3 min.", "r²SCAN+U+rVV10 single point, 10 runs (spin-polarised, light settings): from 8 s (22 atoms, 12 k-points) to 19 s (22 atoms, 25 k-points) on 16 vCPUs (Intel Xeon), summing to 2.1 min.", "r²SCAN+U+rVV10 search for the lowest filling of the orbitals, 2 runs (spin-polarised, light settings): 42 s (11 atoms, 9 k-points) and 55 s (22 atoms, 4 k-points) on 4 vCPUs (Intel Xeon).", "r²SCAN+U+rVV10 relaxation, 5 runs (spin-polarised): from 10 s (11 atoms, 30 k-points, 2 steps) to 33 s (22 atoms, 60 k-points, 2 steps) on 16 vCPUs (Intel Xeon), summing to 2.1 min.", "r²SCAN+U+rVV10 single point with band energies, 2 runs (22 atoms, 60 k-points, spin-polarised): 64 s (bands at 42 k-points) and 87 s (bands at 45 k-points) on 16 vCPUs (Intel Xeon).", "Together these used 2.1 vCPU-hours."]}}